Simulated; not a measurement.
{"subject": "Diffusion of one Mo adatom at a B step (with a triangular microfacet) of Pt(111)", "series": ["Adatoms at a B step (with a triangular microfacet) of Pt(111), in which the adatom changes", "Mo adatoms at a B step (with a triangular microfacet) of metals' close-packed faces, in which the substrate's metal changes"], "substrate": "The cell has Pt₉₆ and one adatom, in 11.08 × 13.00 Å at 90°, and is 25.1 Å high. It was cut from the fcc crystal (a = 3.918 Å in PBEsol), with close-packed rows along x, and its lowest 48 atoms are held. The slab is the vicinal (3 3 2) face, whose straight steps have no kinks and lie only five or six rows apart. The clean slab was relaxed in each semilocal method, also from one random shake, which found nothing lower by over 0.02 eV. No other reconstruction was tried, whatever the real face does.", "method": {"PBEsol": "Plane-wave PAW in the DFT code, with a cutoff of 420 eV (the middle of a smooth one), 3 × 3 k-points centred on Γ, Gaussian smearing of 0.15 eV extrapolated to zero, and a dipole correction. Spin is collinear, with a free moment. Each site and saddle is converged to 0.03 eV/Å on DFT's own forces, and each saddle's DFT curvature along its path is negative or nearly zero, unless a doubt says otherwise. Forces had an SCF tolerance of 1e-6 eV an atom, which is looser than the default. Each energy had the default, and the program's search for lower electronic states. In a magnetic slab that search keeps the order of the slab's moments.", "r²SCAN+rVV10": "Converged in the same way at its own lattice constant (+0.2%), with a cutoff of 570 eV. Its points began at PBEsol's, and it had no search of its own for other sites or paths.", "RPBE": "Converged in the same way at its own lattice constant (+1.9%), with a cutoff of 420 eV. Its points began at PBEsol's, and it had no search of its own for other sites or paths.", "search": "The learned potential PET-MAD-S v1.6.0 and then PET-OMAD-S v1.0.0, corrected to this case's 34 PBEsol points, proposed the structures. From 18 unlike places it found 5 sites and traced 4 paths between sites, and 2 exchanges with one surface atom, of which DFT followed the lowest if it came within about 0.6 eV of the hops. Every energy here is DFT's, but which sites a saddle joins, and the stability of each point in other directions, rest on that corrected potential.", "left_out": "The energies have no zero-point or thermal part, and no spin–orbit coupling. The cell is neutral, and the surface has no defects but those named."}, "known_errors": ["Against 5 measured barriers along steps, r²SCAN+rVV10's median error is 35% (0.27 eV), and against 10 measured Ehrlich–Schwoebel barriers it is 0.15 eV (120% of their mean size), with 0.68 eV the worst. PBEsol's are 39% and 136%, and RPBE's 30% and 98%. Always guessing the median measured value would err by 18% and 0.05 eV (44%), so both miss our marks. It was noticed afterwards that one measured descent probably counts from a trap at the step's brink. Counted so, r²SCAN+rVV10's median error falls to 0.10 eV (85%), which still misses. Real steps have kinks, at which descent can be easier. On flat faces, mostly of metals, r²SCAN+rVV10's barriers have a median error of 26% against 87 measurements, which misses our mark of 20%.", "Against 26 measured adsorption energies of metal atoms, nearly all on metals, r²SCAN+rVV10's median error is 26% (0.53 eV; always guessing the measured median gives 15%), and it binds too strongly in 21. That misses our mark of 10%.", "A harder search from other starts, begun on another potential, was made for 7 random cases of this sort (1 slower one had not ended, and may do worse). It changed none of 27 barriers by over 0.03 eV, and 1 more had a value in only one of the searches. Rearranged structures are only met by chance, and it met one over 0.1 eV below the usual search's lowest in none of those cases.", "In 4 random cases at steps, one more layer with a finer k-mesh and more vacuum changed barriers by a mean of 0.02 eV (4% of their mean size) and at most 0.05 eV, and adsorption energies by a mean of 0.01 eV (1% or less of their mean size) and at most 0.01 eV. It changed one case's Ehrlich–Schwoebel barriers by more, from +0.09 to -0.06 eV by a hop, and from -0.07 to -0.16 by exchange. Wider terraces weren't tried. "], "meanings": "An adsorption energy is from the clean slab and the free atom, and is negative where the atom binds. The terrace's hop runs along the step, between the first and second rows behind the edge's own. A barrier for descending counts from the lowest site at the brink, or from the terrace's if the brink has none. An Ehrlich–Schwoebel barrier is the descent's saddle less that of the terrace's hop. In an exchange the adatom takes the place of an atom of the edge, and pushes it out to the step's foot. Exchange on the terrace and along the foot isn't covered, though on some (100) faces it is the terrace's easier move.", "doubts": ["Some of these results are doubtful; see the notes after them."], "energies_eV": {"barrier for hopping on the terrace": {"r²SCAN+rVV10": 0.36, "RPBE": 0.34}, "barrier for hopping along the step's foot": {"PBEsol": 0.702, "r²SCAN+rVV10": 0.642, "RPBE": 0.499}, "barrier for descending by a hop": {"PBEsol": 0.979, "r²SCAN+rVV10": 0.645, "RPBE": 0.835}, "Ehrlich–Schwoebel barrier, by a hop": {"PBEsol": 0.657, "RPBE": 0.564}, "barrier for descending by exchange": {"PBEsol": 0.24, "r²SCAN+rVV10": 0.172, "RPBE": 0.244}, "Ehrlich–Schwoebel barrier, by exchange": {"PBEsol": -0.082, "RPBE": -0.027}, "energy at the step's foot, from the terrace": {"PBEsol": -1.177}, "adsorption energy at the step's foot": {"PBEsol": -6.514, "r²SCAN+rVV10": -5.44, "RPBE": -5.012}, "adsorption energy in the rearranged structure": {"PBEsol": -7.221}}, "agreement_between_methods": ["The barrier for hopping along the step's foot spans 0.203 eV among these 3 methods, or 33% of their mean size.", "The adsorption energy at the step's foot spans 1.502 eV among these 3 methods, or 27% of their mean size.", "Of descent by a hop and descent by exchange, descent by exchange is lower in PBEsol, r²SCAN+rVV10 and RPBE.", "They agree on the sign of each energy that more than one of them gives."], "rates_per_second": {"about": "At 25, 100, 250 and 400 °C, for crossing one copy of that saddle from the site that its barrier counts from, by transition-state theory with no tunnelling or recrossing. Every method takes PBEsol's prefactors, which treat the adatom alone, on a held slab, as a quantum harmonic oscillator. The prefactors haven't been checked against measurements, and an error of 0.1 eV in a barrier changes a rate 49-fold at 25 °C and 5.6-fold at 400 °C.", "hopping on the terrace": {"prefactor": "5.3e12, 5.3e12, 5.2e12, 5.2e12 (from vibrations of 5.4, 5.9 and 7.1 THz at the site, and 6.1 and 7.2 THz across the saddle)", "PBEsol": "5.6e6, 8.8e7, 2.0e9, 1.2e10", "r²SCAN+rVV10": "4.4e6, 7.3e7, 1.8e9, 1.1e10", "RPBE": "9.6e6, 1.4e8, 2.8e9, 1.5e10", "fastest_over_slowest": "2.2, 1.9, 1.6, 1.4"}, "hopping along the step's foot": {"prefactor": "2.7e12, 2.7e12, 2.7e12, 2.7e12 (from vibrations of 3.3, 4.5 and 6.6 THz at the site, and 5.4 and 6.8 THz across the saddle)", "PBEsol": "3.6e0, 8.8e2, 4.6e5, 1.5e7", "r²SCAN+rVV10": "3.7e1, 5.7e3, 1.7e6, 4.2e7", "RPBE": "9.8e3, 4.8e5, 4.1e7, 4.9e8", "fastest_over_slowest": "2.7e3, 5.5e2, 90, 33"}, "descending by a hop": {"prefactor": "6.5e12, 6.4e12, 6.3e12, 6.3e12 (from vibrations of 5.4, 5.9 and 6.8 THz at the site, and 5.8 and 6.1 THz across the saddle)", "PBEsol": "1.8e-4, 3.8e-1, 2.3e3, 2.9e5", "r²SCAN+rVV10": "8.1e1, 1.2e4, 3.9e6, 9.3e7", "RPBE": "5.0e-2, 3.4e1, 5.7e4, 3.5e6", "fastest_over_slowest": "4.4e5, 3.2e4, 1.7e3, 3.2e2"}, "descending by exchange": {"prefactor": "5.3e12, 5.3e12, 5.2e12, 5.2e12 (assumed to be that for hopping on the terrace, so these rates may be tenfold off or more)", "note": "The barrier is under 3 kT from 400 °C in r²SCAN+rVV10. The motion is then no longer by separate hops, and the rate is only a scale.", "PBEsol": "4.7e8, 3.0e9, 2.6e10, 8.3e10", "r²SCAN+rVV10": "6.6e9, 2.5e10, 1.2e11, 2.7e11", "RPBE": "4.0e8, 2.7e9, 2.3e10, 7.8e10", "fastest_over_slowest": "16, 9.4, 4.9, 3.5"}}, "sites_and_saddles_in_PBEsol": {"terrace site": {"nearest_neighbours_A": "2 Pt at 2.31, 1 Pt at 2.33", "distance_beyond_the_edge's_row_A": -2.99, "height_over_the_edge's_row_A": 1.72, "most_displaced_atom_of_the_slab": "Pt, by 0.35 Å", "adatom's_Bader_charge_e": 0.97, "adatom's_Hirshfeld_moment_muB": 0.0, "change_in_the_work_function_eV": -0.7, "atoms_around_the_adatom_A": "Mo 0.00 0.00 0.00; Pt -1.63 1.08 -1.23; Pt 1.63 1.08 -1.23; Pt 0.00 -1.54 -1.75; Pt 0.00 3.21 -1.17; Pt -2.79 -1.34 -1.81; Pt 2.79 -1.34 -1.81; Pt -1.36 -0.08 -3.84; Pt 1.36 -0.08 -3.84"}, "saddle on the terrace": {"nearest_neighbours_A": "1 Pt at 2.29, 1 Pt at 2.32, 2 Pt at 2.61", "distance_beyond_the_edge's_row_A": -3.4, "height_over_the_edge's_row_A": 1.71, "most_displaced_atom_of_the_slab": "Pt, by 0.43 Å", "adatom's_Bader_charge_e": 0.98, "adatom's_Hirshfeld_moment_muB": 0.0, "change_in_the_work_function_eV": -0.67, "adatom's_rough_share_of_the_motion_along_the_path": 0.75, "atoms_around_the_adatom_A": "Mo 0.00 0.00 0.00; Pt 0.89 1.69 -1.27; Pt -0.95 -1.10 -1.80; Pt -2.05 1.24 -1.03; Pt 1.93 -0.90 -1.50; Pt 0.62 0.32 -3.74; Pt -0.78 3.70 -1.08; Pt 0.61 -3.26 -2.14; Pt 3.52 1.41 -1.34; Pt -3.62 -0.97 -1.74"}, "site at the brink": {"energy_over_the_terrace_site_eV": 0.032, "nearest_neighbours_A": "3 Pt at 2.32", "distance_beyond_the_edge's_row_A": -0.52, "height_over_the_edge's_row_A": 1.55, "most_displaced_atom_of_the_slab": "Pt, by 0.39 Å", "adatom's_Bader_charge_e": 0.94, "adatom's_Hirshfeld_moment_muB": 0.0, "change_in_the_work_function_eV": -0.62, "atoms_around_the_adatom_A": "Mo 0.00 0.00 0.00; Pt 0.00 -1.71 -1.56; Pt 1.67 0.99 -1.27; Pt -1.67 0.99 -1.27; Pt 2.75 -1.50 -1.70; Pt -2.75 -1.50 -1.70; Pt 0.00 2.25 -3.01; Pt 1.36 -0.13 -3.74; Pt -1.36 -0.13 -3.74"}, "saddle of the descent by a hop": {"energy_over_the_terrace_site_eV": 1.011, "nearest_neighbours_A": "2 Pt at 2.30", "distance_beyond_the_edge's_row_A": 0.92, "height_over_the_edge's_row_A": 1.43, "most_displaced_atom_of_the_slab": "Pt, by 0.28 Å", "adatom's_Bader_charge_e": 0.81, "adatom's_Hirshfeld_moment_muB": 1.82, "cell's_moment_muB": 1.24, "change_in_the_work_function_eV": -0.74, "adatom's_rough_share_of_the_motion_along_the_path": 0.93, "atoms_around_the_adatom_A": "Mo 0.00 0.00 0.00; Pt -1.65 -0.60 -1.49; Pt 1.65 -0.60 -1.49; Pt 0.00 0.85 -3.19; Pt 0.00 -2.81 -1.83; Pt 2.80 0.91 -3.34; Pt -2.80 0.91 -3.34; Pt 2.81 -2.93 -1.84; Pt -2.81 -2.94 -1.84; Pt 1.39 -1.55 -3.96; Pt -1.39 -1.55 -3.96"}, "saddle of the descent by exchange": {"energy_over_the_terrace_site_eV": 0.272, "nearest_neighbours_A": "1 Pt at 2.28, 1 Pt at 2.34, 1 Pt at 2.44", "distance_beyond_the_edge's_row_A": -0.62, "height_over_the_edge's_row_A": 1.51, "most_displaced_atom_of_the_slab": "Pt, by 0.76 Å", "adatom's_Bader_charge_e": 0.95, "adatom's_Hirshfeld_moment_muB": 0.0, "change_in_the_work_function_eV": -0.6, "adatom's_rough_share_of_the_motion_along_the_path": 0.43, "atoms_around_the_adatom_A": "Mo 0.00 0.00 0.00; Pt -1.19 1.54 -1.18; Pt 0.63 -1.55 -1.64; Pt 1.97 0.81 -1.18; Pt -2.11 -1.30 -1.51; Pt -0.85 -0.01 -3.62; Pt 0.53 2.36 -3.04; Pt 3.38 -1.46 -1.64; Pt -3.72 0.95 -1.35; Pt 1.90 -0.03 -3.73"}, "site at the step's foot": {"energy_over_the_terrace_site_eV": -1.177, "nearest_neighbours_A": "1 Pt at 2.49, 2 Pt at 2.51, 2 Pt at 2.52", "distance_beyond_the_edge's_row_A": 2.36, "height_over_the_edge's_row_A": -0.07, "most_displaced_atom_of_the_slab": "Pt, by 0.29 Å", "adatom's_Bader_charge_e": 1.05, "adatom's_Hirshfeld_moment_muB": 0.0, "change_in_the_work_function_eV": -0.27, "atoms_around_the_adatom_A": "Mo 0.00 0.00 0.00; Pt 0.00 -0.84 -2.34; Pt 1.41 -2.05 -0.29; Pt -1.41 -2.05 -0.29; Pt 1.40 1.48 -1.48; Pt -1.40 1.48 -1.48; Pt 2.82 -0.75 -2.16; Pt -2.82 -0.75 -2.16; Pt 0.00 3.84 -1.35"}, "saddle along the step's foot": {"energy_over_the_terrace_site_eV": -0.476, "nearest_neighbours_A": "1 Pt at 2.33, 2 Pt at 2.41, 1 Pt at 2.46", "distance_beyond_the_edge's_row_A": 1.78, "height_over_the_edge's_row_A": -0.29, "most_displaced_atom_of_the_slab": "Pt, by 0.85 Å", "adatom's_Bader_charge_e": 1.11, "adatom's_Hirshfeld_moment_muB": 0.0, "change_in_the_work_function_eV": -0.14, "adatom's_rough_share_of_the_motion_along_the_path": 0.57, "atoms_around_the_adatom_A": "Mo 0.00 0.00 0.00; Pt 0.00 -2.22 0.72; Pt 1.49 -0.34 -1.87; Pt -1.49 -0.34 -1.87; Pt 0.00 2.10 -1.29; Pt 2.71 -1.79 0.06; Pt -2.71 -1.79 0.06; Pt 0.00 -2.68 -2.28; Pt 2.79 2.04 -1.45; Pt -2.79 2.04 -1.45; Pt 0.00 0.80 -3.94"}, "rearranged structure": {"energy_over_the_terrace_site_eV": -1.884, "nearest_neighbours_A": "1 Pt at 2.48, 1 Pt at 2.53, 1 Pt at 2.59, 1 Pt at 2.67, 1 Pt at 2.68, 1 Pt at 2.69, 1 Pt at 2.71, 1 Pt at 2.77", "distance_beyond_the_edge's_row_A": 0.13, "height_over_the_edge's_row_A": -0.09, "most_displaced_atom_of_the_slab": "Pt, by 2.59 Å, with its neighbours 1 Mo at 2.48, 1 Pt at 2.59, 1 Pt at 2.68, 1 Pt at 2.71 Å", "adatom's_Bader_charge_e": 1.18, "adatom's_Hirshfeld_moment_muB": 0.0, "change_in_the_work_function_eV": -0.1, "atoms_around_the_adatom_A": "Mo 0.00 0.00 0.00; Pt -1.18 2.11 0.58; Pt 0.01 -1.07 -2.29; Pt 1.37 1.40 -1.69; Pt -1.35 -2.30 -0.21; Pt -1.39 1.30 -1.88; Pt 2.68 -0.07 0.10; Pt 1.35 -2.35 -0.17; Pt -2.76 -0.05 0.13; Pt 2.76 -1.06 -2.34; Pt -2.82 -1.08 -2.33; Pt 0.01 3.72 -1.21"}}, "clean_surface": {"work_function_eV": {"PBEsol": 5.6, "r²SCAN+rVV10": 5.59, "RPBE": 5.34}, "largest_Hirshfeld_moment_of_an_atom_muB": {"PBEsol": 0.0, "r²SCAN+rVV10": 0.35, "RPBE": 0.0}}, "free_atom": {"moment_muB": {"PBEsol": 6.0, "r²SCAN+rVV10": 6.0, "RPBE": 6.0}}, "notes_on_the_results": {"doubts": ["The search met a structure in which the atom has gone beneath the surface, or displaced or reacted with its atoms, and which is 0.71 eV lower in PBEsol. So any barriers are those of a metastable adatom. In PBEsol that structure is the exchange's end.", "For the clean slab, the program warned in RPBE that it couldn't rule out a lower magnetic state.", "For the saddle of the descent by exchange, the program warned in RPBE that it couldn't confirm the electronic state as the lowest.", "The clean slab is magnetic in r²SCAN+rVV10 (up to 0.35 μB on an atom), but not in PBEsol and RPBE. That magnetism may be an error of the functional, which its values then carry."]}, "run_times": ["r²SCAN+rVV10 relaxation of a bulk metal in the DFT code (1 atoms): 10 s on 8 vCPUs (AMD EPYC).", "r²SCAN+rVV10 relaxation of a clean slab (96 atoms): 3,255 s on 16 vCPUs (AMD EPYC).", "PBEsol relaxation of a bulk metal in the DFT code (1 atoms): 7 s on 8 vCPUs (AMD EPYC).", "PBEsol relaxation of a clean slab, 2 runs (96 atoms): 137 to 415 s each on 16 vCPUs (AMD EPYC).", "search for sites and paths on the learned potential PET-MAD-S v1.6.0 (97 atoms): 973 s on 8 vCPUs (AMD EPYC).", "PBEsol single points that steer the search in the DFT code, 6 runs (97 atoms): 324 to 551 s each on 16 vCPUs (AMD EPYC, Intel Xeon, Intel Xeon 6975P-C).", "search for sites and paths on the learned potential PET-OMAD-S v1.0.0, corrected to the DFT points so far, 3 runs (97 atoms): 215 to 339 s each on 8 vCPUs (AMD EPYC, Intel Xeon).", "PBEsol points that settle a minimum, and its search for lower states, in the DFT code, 4 runs (97 atoms): 664 to 1,456 s each on 16 vCPUs (AMD EPYC 9755, Intel Xeon, Intel Xeon 6975P-C).", "PBEsol points that settle a saddle, and its search for lower states, in the DFT code, 4 runs (97 atoms): 709 to 1,521 s each on 16 vCPUs (AMD EPYC, Intel Xeon, Intel Xeon 6975P-C).", "PBEsol single point of a clean slab, with the search for lower states, in the DFT code (96 atoms): 382 s on 16 vCPUs (AMD EPYC).", "PBEsol states of a free atom in the DFT code (1 atoms): 10 s on 8 vCPUs (AMD EPYC).", "PBEsol single points for the adatom's vibrations in the DFT code, 6 runs (97 atoms): 305 to 780 s each on 16 vCPUs (AMD EPYC, Intel Xeon, Intel Xeon 6975P-C).", "r²SCAN+rVV10 single point of a clean slab, with the search for lower states, in the DFT code (96 atoms): 2,962 s on 16 vCPUs (AMD EPYC).", "r²SCAN+rVV10 states of a free atom in the DFT code (1 atoms): 34 s on 8 vCPUs (AMD EPYC).", "r²SCAN+rVV10 points that settle a minimum, and its search for lower states, in the DFT code, 3 runs (97 atoms): 1,645 to 2,500 s each on 32 vCPUs (AMD EPYC, Intel Xeon).", "r²SCAN+rVV10 points that settle a saddle, and its search for lower states, in the DFT code, 4 runs (97 atoms): 1,491 to 4,682 s each on 32 vCPUs (AMD EPYC, Intel Xeon).", "RPBE relaxation of a bulk metal in the DFT code (1 atoms): 8 s on 8 vCPUs (AMD EPYC).", "RPBE relaxation of a clean slab, 2 runs (96 atoms): 187 to 917 s each on 16 vCPUs (AMD EPYC).", "RPBE single point of a clean slab, with the search for lower states, in the DFT code (96 atoms): 1,098 s on 16 vCPUs (AMD EPYC).", "RPBE states of a free atom in the DFT code (1 atoms): 9 s on 8 vCPUs (AMD EPYC).", "RPBE points that settle a minimum, and its search for lower states, in the DFT code, 3 runs (97 atoms): 1,196 to 1,371 s each on 16 vCPUs (AMD EPYC 9755, Intel Xeon 6975P-C).", "RPBE points that settle a saddle, and its search for lower states, in the DFT code, 4 runs (97 atoms): 833 to 4,046 s each on 16 vCPUs (AMD EPYC 9755, Intel Xeon, Intel Xeon 6975P-C)."]}